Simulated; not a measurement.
{"formula": "Mn2CoPd9", "space_group": "P4/mmm", "property": "magnetic ground state among collinear orders", "method": {"name": "r²SCAN", "program": "dft", "known_error": "On metals of V to Ni other than oxides and halides in our tests, it told rightly whether a magnet has a net moment or is an antiferromagnet in 82 of 96, made strong magnets' net moments 14% too large on average, and gave moments to 13 of 22 that have no magnetic order. Its competing phases and elements may have used any of our builds. Put on one zero, their energies agreed within 0.13 meV per atom in nine of ten, but about one magnetic run in fifty ended in another state."}, "notes": ["The moments are spins alone, and a site's is that within a sphere whose radius is about 0.4 of its atom's shortest bond.", "A label such as Pd1 counts that element's sites, in the structure's order.", "Moments that are too large can reverse the polarisation's sign, as they do in iron.", "r²SCAN puts the magnetic metals Cr, Fe and Co too low in energy beside many of their compounds, so one that has been made can seem unstable, most of all where that element is among its competing phases.", "In our tests r²SCAN made most magnetic metals' net moments too large, a few by over half. A weak moment can be several times too large, and even a large one may not be real."], "caution": "Some of these results are doubtful; see the notes after them.", "structure": {"cell": {"a": 3.871, "c": 11.728}, "sites": [["Mn", "2g", 0, 0, 0.3325], ["Co", "1a", 0, 0, 0], ["Pd", "1c", 0.5, 0.5, 0], ["Pd", "2e", 0, 0.5, 0.5], ["Pd", "2h", 0.5, 0.5, 0.3314], ["Pd", "4i", 0, 0.5, 0.1631]], "relaxed_in": "r²SCAN", "starting_structure": "a calculated one from the Alexandria database"}, "values": {"magnetic_order": "ferromagnetic", "kind_of_order_is_decided_in_this_method": true, "net_moment_μB_per_formula_unit": 13.21, "magnetisation_T": 0.88, "site_moments_μB": {"Mn": 4.16, "Co": 2.35, "Pd1": 0.35, "Pd2": 0.26, "Pd3": 0.29, "Pd4": 0.31}, "spin_polarisation_at_fermi_level_percent": -49, "list_of_orders": [{"order": "parallel spins", "energy_meV_per_magnetic_atom": 0}, {"order": "spins opposed in all of the Mn–Mn pairs at 3.87 Å, none of the Co–Mn pairs at 3.90 Å and none of the Mn–Mn pairs at 3.93 Å", "energy_meV_per_magnetic_atom": 16.5}, {"order": "spins opposed in none of the Mn–Mn pairs at 3.87 Å, none of the Co–Mn pairs at 3.90 Å and all of the Mn–Mn pairs at 3.93 Å", "energy_meV_per_magnetic_atom": 16.9}, {"order": "Co opposed to Mn (spins opposed in none of the Mn–Mn pairs at 3.87 Å, all of the Co–Mn pairs at 3.90 Å and none of the Mn–Mn pairs at 3.93 Å)", "energy_meV_per_magnetic_atom": 50}]}, "ground_state": {"method": "r²SCAN", "program": "dft", "energy_above_hull_meV_per_atom": 18}, "notes_on_the_results": {"notes": ["By their coarse meshes of k-points, the list's energies can be several meV off.", "The polarisation is averaged over about 0.1 eV, and is negative since it favours the minority spin.", "This is the lowest state found from 15 collinear starts. The list's distances and energies, per Mn or Co atom, are from rougher runs with fewer k-points, on the structure relaxed from parallel spins. With the two compared states relaxed and with the full k-points, the best other state lies 26 meV per Mn or Co atom higher. The list leaves out further states, from +24 up."]}}